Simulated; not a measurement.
{"formula": "RbAu(SeO4)2", "space_group": "C2/m", "property": "electronic permittivity and Born charges", "method": {"name": "HSE06 perturbation theory, with the ions held, on the structure from r²SCAN", "program": "dft", "known_error": "In our tests of HSE06 on 19 crystals without moments, the electronic permittivity was typically 2% from the measured one, and at worst 35% too low."}, "notes": ["The indices and the reflectance, at normal incidence, hold well below the gap and above the vibrations, and the polarisability is by Clausius and Mossotti's relation. A single permittivity is a mean over directions, and the single index and the reflectance follow from the mean electronic permittivity. The principal indices are listed lowest first, and the birefringence is their spread.", "Tensors have x along a and y in the plane of a and b, and a Born tensor is that of the atom at its site's listed position, with a row for each direction of the field. An element's sites are numbered in the structure's order.", "The structure's stability wasn't tested in HSE06.", "The values leave out spin–orbit coupling.", "The remaining notes are on the crystal's structure and ground state.", "In our tests on compounds of Rh, Ir, Pd, Pt or Au with oxygen or a halogen, the gap in r²SCAN was typically 30 to 50% narrower than HSE06's, which may itself be too wide."], "structure": {"cell": {"a": 10.772, "b": 5.27, "c": 7.485, "beta": 116.6}, "sites": [["Rb", "2a", 0, 0, 0], ["Au", "2d", 0, 0.5, 0.5], ["Se", "4i", 0.1991, 0, 0.6552], ["O", "4i", 0.1739, 0, 0.4264], ["O", "4i", 0.3557, 0, 0.8302], ["O", "8j", 0.117, 0.2486, 0.7062]], "relaxed_in": "r²SCAN", "starting_structure": "a measured one from the Crystallography Open Database"}, "values": {"electronic_permittivity": 3.11, "refractive_index": 1.76, "principal_refractive_indices": [1.564, 1.769, 1.939], "birefringence": 0.375, "reflectance_below_the_gap": 0.076, "electronic_polarisability_Å3_per_formula_unit": 18.7, "electronic_permittivity_tensor": [[2.92, 0, 0.32], [0, 3.76, 0], [0.32, 0, 2.65]], "born_charges_e": [{"site": "Rb", "mean": 1.37, "tensor": [[1.13, 0, 0.02], [0, 1.27, 0], [0.03, 0, 1.73]]}, {"site": "Au", "mean": 2.34, "tensor": [[1.61, 0, 1.2], [0, 3.87, 0], [0.45, 0, 1.54]]}, {"site": "Se", "mean": 3.73, "tensor": [[3.87, 0, -0.56], [0, 5.24, 0], [0.64, 0, 2.08]]}, {"site": "O1", "mean": -1.2, "tensor": [[-1.28, 0, 0.47], [0, -1.24, 0], [0.08, 0, -1.09]]}, {"site": "O2", "mean": -1.29, "tensor": [[-1.41, 0, -0.31], [0, -1.28, 0], [-0.42, 0, -1.17]]}, {"site": "O3", "mean": -1.55, "tensor": [[-1.28, 0.85, -0.1], [1.17, -2.64, 0.54], [-0.27, 0.49, -0.73]]}]}, "ground_state": {"method": "r²SCAN", "program": "dft", "energy_above_hull_meV_per_atom": 0, "magnetic_order": "none"}, "run_times": {"this_property": ["HSE06 single point (12 atoms, 30 k-points): 16 s on 16 vCPUs (Intel Xeon).", "HSE06 DFPT permittivity and Born charges with their ground state (12 atoms, 30 k-points, further k-points of its own for the field's response): 58 s on 16 vCPUs (Intel Xeon).", "Together these used 20 vCPU-minutes."]}}